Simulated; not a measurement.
{"formula": "Cu2GeSiTe4", "space_group": "Fmm2", "property": "optical response and colour of a metal", "method": {"name": "r²SCAN+rVV10", "program": "dft", "known_error": "In our tests on 21 metals, its reflectance near 633 nm missed the measured one by 4 percentage points in the median, but by 19 to 28 in copper, TiN and AuAl₂, and in an earlier test by 38 in VN."}, "notes": ["The spectrum is that of independent particles, without local fields or spin–orbit coupling. The free electrons' damping isn't calculated, but taken as 0.1 eV. The transitions between bands are smeared by 0.1 eV, and their lifetimes, which would smooth peaks and dips, are left out.", "A reflectance is a flat surface's at normal incidence, and the colour is that of its mirror reflection in daylight. They and ε are means over polarisations. The film is free-standing and has that mean ε, and the sunlight is AM1.5G. The sphere is far smaller than the wavelength, and a value for a range is a mean over photon energy. The dip is the lowest clear local minimum from 390 to 750 nm, and its place is only rough.", "r²SCAN+rVV10 puts the filled d bands of Cu too high, so any transitions from them begin too low, in a true metal by some tenths of an eV.", "The remaining notes are on the crystal's structure and ground state.", "r²SCAN+rVV10 puts Cu's and Ag's filled d levels too high, so such a compound's gap is typically 0.6 to 1.1 eV too narrow, and can close."], "caution": "Some of these results are doubtful; see the notes after them.", "structure": {"cell": {"a": 8.264, "b": 9.548, "c": 10.984}, "sites": [["Cu", "8b", 0.25, 0.25, 0], ["Ge", "4a", 0, 0, 0.2294], ["Si", "4a", 0, 0, 0.7512], ["Te", "8c", 0, 0.2252, 0.6347], ["Te", "8d", 0.2429, 0, 0.8972]], "relaxed_in": "r²SCAN+rVV10", "starting_structure": "a calculated one from the Alexandria database"}, "values": {"unscreened_plasma_energy_of_free_electrons_eV": null, "polarisation_of_plasmon_and_onset": "none, as they are those of the mean ε", "lowest_plasmon_eV": null, "interband_onset_eV": 0.62, "reflectance_percent": {"450 nm": 41, "550 nm": 37, "633 nm": 36, "650 nm": 36}, "permittivity_at_633_nm": {"ε1": 10, "ε2": 7.1}, "dip_in_reflectance": {"wavelength_nm": 630, "reflectance_percent": 36}, "interband_ε2": {"0.5 eV": 0.33, "0.75 eV": 3.1, "1 eV": 12, "1.25 eV": 20, "1.5 eV": 9.7, "2 eV": 7.0, "3 eV": 13, "5 eV": 8.8}, "colour_CIELAB": {"L*": 68, "a*": -1, "b*": -4, "C*": 4}, "sunlight_absorbed_by_an_opaque_piece_percent": 60, "daylight_through_a_10_nm_film_percent": 41, "width_of_hyperbolic_range_eV": 0.0, "absorption_of_a_small_sphere_in_water_um2_per_um3": {"400 to 700 nm": 8.3, "700 to 1350 nm": 3.1}, "mean_interband_ε2_from_800_to_2500_nm": 10}, "ground_state": {"method": "r²SCAN+rVV10", "program": "dft", "energy_above_hull_meV_per_atom": 107, "magnetic_order": "none"}, "notes_on_the_results": {"notes": ["In this method it is a semimetal, whose few free carriers depend on how the Fermi level is smeared. Their plasma energy comes out about 0.5 eV (0.5 along a, 0.7 along b and 0.4 along c), which is too rough to count as a value, and the plasmon gets none either.", "Up to 8 eV, the mean ε₂ of the transitions between bands has local peaks of 22 at 1.2 eV and 14 at 3.4 eV. It first reaches 1 at 0.62 eV.", "At 633 nm, depending on the polarisation, it reflects 33% along a, 39% along b and 34% along c, a contrast of 6 points.", "The absorption of a small sphere of it in water has no strong, clear peak between 0.5 and 5 eV, but rises to 51 μm² per μm³ by 5 eV. The sphere's plasmon needs ε₁ near −3.5 and a small ε₂.", "From 3.41 eV to 4.63 eV, ε₁ is negative for one polarisation and positive for another, and that is the widest of several such stretches. But to count as hyperbolic it has to be larger in size than ε₂ in both, and no such range is 0.05 eV wide. Within that stretch it comes nearest at 3.88 eV, where ε is 5.8 + 14i along a, −1.8 + 10i along b and 5.7 + 13i along c."]}, "run_times": {"this_property": ["r²SCAN+rVV10 single point with independent-particle optics (8 atoms, 288 k-points, 144-point k-mesh for the optics, 121 bands, k·p interpolation between the k-points): 4.1 min on 4 vCPUs (Intel Xeon)."]}}